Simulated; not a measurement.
{"formula": "Pd7Cu4Sn", "space_group": "P-3m1", "property": "band gap", "method": {"name": "HSE06, without phonons or spin–orbit coupling", "program": "dft", "known_error": "In our tests HSE06 closed several narrow gaps, of up to 0.3 eV, and an optical one of 0.75 eV. A zero can also be false where the real crystal has a lower symmetry."}, "values": {"band_gap_eV": 0.0, "band_gap_with_spin_orbit_eV": null}, "structure": {"cell": {"a": 4.315, "c": 10.639}, "sites": [["Pd", "1a", 0, 0, 0], ["Pd", "2c", 0, 0, 0.2547], ["Pd", "2d", "1/3", "2/3", 0.1486], ["Pd", "2d", "1/3", "2/3", 0.4117], ["Cu", "2d", "1/3", "2/3", 0.6799], ["Cu", "2d", "1/3", "2/3", 0.9101], ["Sn", "1b", 0, 0, 0.5]], "relaxed_in": "r²SCAN", "starting_structure": "a calculated one from the Alexandria database"}, "ground_state": {"method": "r²SCAN", "program": "dft", "energy_above_hull_meV_per_atom": 66, "band_gap_eV": 0.0, "band_gap_with_spin_orbit_eV": 0.0, "magnetic_order": "none"}, "notes_on_the_results": {"notes": ["HSE06 with spin–orbit coupling wasn't run, since so plain a metal would have no gap with it either."]}, "run_times": {"this_property": ["HSE06 single point with band energies (12 atoms, 144 k-points, bands at 12 k-points): 73 s on 16 vCPUs (Intel Xeon)."]}}